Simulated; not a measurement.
{"formula": "UHSBr", "space_group": "R3m", "property": "electric field gradients and quadrupole couplings", "method": {"name": "r²SCAN+rVV10", "program": "dft", "known_error": "In our tests on 74 crystals, none a known magnet or with a U, 83 quadrupole couplings lay typically 10% from the measured ones, but small ones can be far off, and in four salts with nearly degenerate d orbitals Fe's Mössbauer splittings were mostly 1.6 to 3 times too large."}, "notes": ["The gradients are for atoms at rest. Vzz is the tensor's principal value of largest size. A coupling is the size of eQVzz/h, for the isotope's tabulated quadrupole moment Q (Stone, IAEA, INDC(NDS)-0833, 2021).", "Spin–orbit coupling is left out, which can move the gradients at and beside U. In our tests it moved some heavy elements' by next to nothing, and Bi's in Bi₂Se₃ by over half.", "The gradients are those of the magnetic state, whose order, uneven filling of the orbitals or slight distortion can give a site a gradient or an asymmetry that the structure's symmetry forbids. Where it makes a site's atoms differ, the largest is given. An NQR line leaves out the hyperfine field of that order, which would split it.", "Our tests had no ²H.", "The remaining notes are on the crystal's structure and ground state.", "A partly filled 5f shell has several states in r²SCAN, and a calculation can end in one that is up to 0.1 eV per atom above the lowest, with another gap and another ranking of the magnetic orders.", "The ground state's moments on uranium are the spins alone, without the orbital moments that spin–orbit coupling brings. The real moments on uranium, and their order, may be quite different, or they may vanish.", "r²SCAN puts the filled 5f levels of uranium too high and the empty ones too low, so the real gap may be much wider than r²SCAN's.", "The ground state's two gaps alone don't show whether spin–orbit coupling has inverted the bands.", "With spin–orbit coupling a gap in r²SCAN+rVV10 is usually too narrow, unless the bands are inverted, so it needn't be nearer the real one than the gap without.", "r²SCAN+rVV10 can choose the wrong magnetic order, or give one to a crystal that really has none."], "structure": {"cell": {"a": 3.817, "c": 19.953}, "sites": [["U", "3a", 0, 0, 0], ["H", "3a", 0, 0, 0.3406], ["S", "3a", 0, 0, 0.5876], ["Br", "3a", 0, 0, 0.7671]], "relaxed_in": "r²SCAN+rVV10", "starting_structure": "a calculated one from the Alexandria database"}, "values": {"sites": {"U": {"Vzz_1e21_V_per_m2": null}, "H": {"Vzz_1e21_V_per_m2": -0.56, "asymmetry": 0.0, "isotope": "2H", "quadrupole_coupling_size_MHz": 0.039, "highest_NQR_line_MHz": 0.029}, "S": {"Vzz_1e21_V_per_m2": -0.65, "asymmetry": 0.0, "isotope": "33S", "quadrupole_coupling_size_MHz": 1.09, "highest_NQR_line_MHz": 0.545}, "Br": {"Vzz_1e21_V_per_m2": 1.08, "asymmetry": 0.0, "Vzz_axis": "along c", "isotope": "79Br", "quadrupole_coupling_size_MHz": 8.05, "highest_NQR_line_MHz": 4.02}}}, "ground_state": {"method": "r²SCAN+rVV10", "program": "dft", "energy_above_hull_meV_per_atom": 95, "magnetic_order": "ferromagnetic"}, "notes_on_the_results": {"notes": ["In 10²¹ V/m², Vzz comes out as +24.2 (asymmetry 0.00) at U. That isn't given as a value, since the f shell may be partly filled, and this calculation can't be relied on for which of its orbitals are filled.", "By Löwdin's projections, Br's p orbital along the axis of Vzz holds 1.71 electrons, and the two across it 1.72 each on average. These counts move charge from anions to cations, so they compare only between sites with like neighbours, and to about 0.03 electron. In our tests an imbalance of under 0.2 electron followed the gradient poorly."]}, "run_times": {"this_property": ["r²SCAN+rVV10 single point with electric field gradients (4 atoms, 512 k-points, spin-polarised): 30 s on 4 vCPUs (AMD EPYC).", "r²SCAN+rVV10 single point (4 atoms, 512 k-points, spin-polarised): 68 s on 4 vCPUs (Intel Xeon).", "Together these used 6.5 vCPU-minutes."]}}